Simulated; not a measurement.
{"formula": "Rb2CdO2", "space_group": "Pbcn", "property": "spin–orbit splittings at the band edges", "method": {"name": "r²SCAN with spin–orbit coupling", "program": "dft", "known_error": "In our tests on 11 semiconductors with no atom heavier than tellurium, r²SCAN's split-off energies were typically 5% under the measured ones (in Carrier and Wei, arXiv:cond-mat/0403409), while its gaps are usually too narrow, and its spin splittings have had only one test against measurement (Sakano et al., arXiv:1205.3005)."}, "notes": ["The bands, and so the gap, were made self-consistent with spin–orbit coupling, with no atom moved.", "The crystal has an inversion, which with time reversal keeps every level twofold, so no band's spins are split.", "Coordinates of k are in the reciprocal axes of the conventional cell.", "The remaining notes are on the crystal's structure and ground state.", "The gap of an oxide of Zn, Cd, In or tetravalent Sn in r²SCAN is often half the real one."], "caution": "The crystal's structure or ground state is in some doubt; see the notes after the results.", "values": {"r²SCAN_gap_without_the_coupling_eV": 1.83, "r²SCAN_gap_with_the_coupling_eV": 1.82, "valence_top_at": "zone-boundary point k = (0.5, 0.5, 0)", "conduction_bottom_at": "Γ", "valence_spin_splitting_meV": 0, "valence_spin_splitting_coefficient_α_eV_Å": 0, "conduction_spin_splitting_meV": 0, "conduction_spin_splitting_coefficient_α_eV_Å": 0}, "structure": {"cell": {"a": 10.598, "b": 6.373, "c": 6.272}, "sites": [["Rb", "8d", 0.1556, 0.1103, 0.0991], ["Cd", "4c", 0, 0.5356, 0.25], ["O", "8d", 0.0959, 0.3112, 0.4825]], "relaxed_in": "r²SCAN", "starting_structure": "a calculated one from the Materials Project"}, "ground_state": {"method": "r²SCAN", "program": "dft", "energy_above_hull_meV_per_atom": 0, "magnetic_order": "none"}, "notes_on_the_results": {"notes": ["Without the coupling, neither edge is a threefold level that lies clear of the other bands, so no split-off energy is given.", "The remaining notes are on the crystal's structure and ground state.", "Learned potentials relaxed some other structures of this formula and put them higher, and DFT didn't calculate them, so one may still be lower."]}, "run_times": {"this_property": ["r²SCAN+SOC single point with band energies (20 atoms, 24 k-points, with a search for the band edges over many further k-points): 19 s on 16 vCPUs (AMD EPYC)."]}}